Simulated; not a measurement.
{"formula": "K3LaNd2Te6", "space_group": "C2/m", "property": "band gap", "method": {"name": "HSE06, without phonons or spin–orbit coupling, but for the values that name the coupling", "program": "our DFT code", "known_error": "In our tests on six semiconductors with 4f electrons in the core, HSE06's gap was narrower than the measured one, mostly an edge of absorption, by 0.35 eV on average and by up to 0.6."}, "notes": ["HSE06's band edges were sought on its k-mesh, at points where the ground state's bands lie at or near their edges, and where its own levels pointed to a narrower gap. So a place that symmetry doesn't fix is usually taken from those bands, and is only rough.", "Real 4f levels can lie within the gap, and absorb light below it.", "Coordinates of k are in the reciprocal axes of the conventional cell.", "The remaining notes are on the crystal's structure and ground state.", "Nd is calculated as trivalent, with its 4f electrons held in the core, so their moment and levels are left out. Its PAW file is pslibrary's, regenerated with an added f projector that was set by agreement with VASP.", "The ground state's values with spin–orbit coupling are our DFT code's without it, plus the changes that VASP finds in r²SCAN, since our DFT code can't add it with our PAW files that hold 4f electrons in the core."], "caution": "The crystal's structure or ground state is in some doubt; see the notes after the results.", "values": {"band_gap_eV": 1.98, "gap_type": "indirect", "valence_top_at": "Γ", "conduction_bottom_at": "zone-boundary point k = (0, 1, 0)", "least_direct_gap_eV": 2.48, "least_direct_gap_at": "near k = (0, 0.83, 0)", "band_gap_with_spin_orbit_eV": 1.7, "least_direct_gap_with_spin_orbit_eV": 2.36}, "structure": {"cell": {"a": 7.997, "b": 13.851, "c": 8.528, "beta": 108.22}, "sites": [["K", "2a", 0, 0, 0], ["K", "4g", 0, 0.3344, 0], ["La", "2d", 0, 0.5, 0.5], ["Nd", "4h", 0, 0.1668, 0.5], ["Te", "4i", 0.2356, 0, 0.719], ["Te", "8j", 0.2418, 0.3314, 0.7193]], "relaxed_in": "r²SCAN+rVV10", "starting_structure": "a calculated one from the Alexandria database"}, "ground_state": {"method": "r²SCAN+rVV10", "program": "our DFT code", "energy_above_hull_meV_per_atom": 0, "band_gap_eV": 1.65, "band_gap_with_spin_orbit_eV": 1.37, "magnetic_order_without_4f_moments": "none"}, "notes_on_the_results": {"notes": ["The gap with spin–orbit coupling is HSE06's, less the 0.28 eV that the coupling takes from the gap in VASP's r²SCAN on this structure. That is only an estimate, and may be too wide, since VASP's band edges weren't searched for. The least direct gap with it is estimated in the same way. The coupling can't be added in our DFT code, since our PAW files with 4f electrons in the core are only scalar-relativistic.", "The remaining notes are on the crystal's structure and ground state.", "The ground state's band edges weren't searched for again with spin–orbit coupling, so its gap with that may be too wide."]}, "run_times": {"this_property": ["Our DFT code, HSE06 single point with band energies (12 atoms, 3×3×3 k-mesh, bands at 8 k-points): 5.0 min on 16 vCPUs (Intel Xeon)."]}}